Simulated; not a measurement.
{"formula": "ScPt6Sn", "space_group": "P4/mmm", "property": "Bader charges", "method": {"name": "r²SCAN, with Bader's analysis of the density", "program": "our DFT code", "known_error": "In our tests on over 100 crystals, our DFT code's and VASP's mean charges of an element differed by 0.01 e in the median, and by about 0.3 e at most, in perchlorates, where our DFT code's match a calculation with all the electrons."}, "notes": ["A Bader charge is not an oxidation state: in a salt it's usually smaller, and in an alloy it also counts how the atoms share the space.", "Our own script averages the atoms' charges, and gives any maximum of the density on a bond between two like atoms of a non-metal or metalloid to those atoms.", "Electrons between the atoms, as in an electride, count as an atom's unless the density has a maximum there.", "The values leave out spin–orbit coupling."], "structure": {"cell": {"a": 3.998, "c": 8.021}, "sites": [["Sc", "1a", 0, 0, 0], ["Pt", "1c", 0.5, 0.5, 0], ["Pt", "1d", 0.5, 0.5, 0.5], ["Pt", "4i", 0, 0.5, 0.2456], ["Sn", "1b", 0, 0, 0.5]], "relaxed_in": "r²SCAN", "starting_structure": "a calculated one from the Alexandria database"}, "values": {"mean_charges_e": {"Sc": 1.73, "Pt": -0.49, "Sn": 1.22}, "mean_basin_volumes_Å3": {"Sc": 9.1, "Pt": 17.6, "Sn": 13.6}}, "ground_state": {"method": "r²SCAN", "program": "our DFT code", "energy_above_hull_meV_per_atom": 0, "magnetic_order": "none"}, "run_times": {"this_property": ["Our DFT code, r²SCAN single point with Bader charges (8 atoms, 648 k-points): 20 s on 4 vCPUs (AMD EPYC)."]}}